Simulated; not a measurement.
{"formula": "Nb2Fe3Ge", "space_group": "R-3m", "property": "magnetic ground state among collinear orders", "method": {"name": "r²SCAN", "program": "dft", "known_error": "On metals of V to Ni other than oxides and halides in our tests, it told rightly whether a magnet has a net moment or is an antiferromagnet in 82 of 96, made strong magnets' net moments 14% too large on average, and gave moments to 13 of 22 that have no magnetic order. Its competing phases and elements may have used any of our builds. Put on one zero, their energies agreed within 0.13 meV per atom in nine of ten, but about one magnetic run in fifty ended in another state."}, "notes": ["The moments are spins alone, and a site's is that within a sphere whose radius is about 0.4 of its atom's shortest bond.", "r²SCAN puts the magnetic metals Cr, Fe and Co too low in energy beside many of their compounds, so one that has been made can seem unstable, most of all where that element is among its competing phases.", "Plain r²SCAN's moments in the antiferromagnetic metals that we tested were about right where the measured ones are large, but 1 to 2 μB too high where those are about 2 μB or less. Plain r²SCAN also gives moments, small or large, to many metals that have no magnetic order."], "caution": "Some of these results are doubtful; see the notes after them.", "values": {"magnetic_order": "antiferromagnetic", "kind_of_order_is_decided_in_this_method": true, "net_moment_μB_per_formula_unit": 0.0, "site_moments_μB": {"Nb": [0.16, -0.16], "Fe": [2.48, -2.48]}, "list_of_orders": [{"order": "the ground state's order (spins opposed in none of the Fe–Fe pairs at 2.42 Å, none at 4.19 Å and all at 4.31 Å)", "energy_meV_per_magnetic_atom": -11.7}, {"order": "parallel spins", "energy_meV_per_magnetic_atom": 0}, {"order": "spins opposed in 1/3 of the Fe–Fe pairs at 2.42 Å, 2/3 at 4.19 Å and 1/3 at 4.31 Å", "energy_meV_per_magnetic_atom": 88}, {"order": "spins opposed in 1/3 of the Fe–Fe pairs at 2.42 Å, 2/3 at 4.19 Å and 2/3 at 4.31 Å", "energy_meV_per_magnetic_atom": 117}]}, "structure": {"cell": {"a": 4.854, "c": 12.272}, "sites": [["Nb", "6c", 0, 0, 0.375], ["Fe", "9d", 0.5, 0, 0.5], ["Ge", "3a", 0, 0, 0]], "relaxed_in": "r²SCAN", "starting_structure": "a calculated one from the Alexandria database"}, "ground_state": {"method": "r²SCAN", "program": "dft", "energy_above_hull_meV_per_atom": 29}, "notes_on_the_results": {"notes": ["By their coarse meshes of k-points, the list's energies can be several meV off.", "Another structure of this formula, one built by analogy with a form of Nb₂Co₃Ge, in space group P6_3/mmc, lies 10 meV per atom below the crystal.", "Spins are parallel out to 4.20 Å, and opposed in all of the Fe–Fe pairs at 4.32 Å and in none at 4.85 Å. The spins form alternating (001) layers, 4.1 Å apart.", "This is the lowest state found from 14 collinear starts. The list's distances and energies, per Fe, are from rougher runs with fewer k-points, on the structure relaxed from parallel spins. With the two compared states relaxed and with the full k-points, this state lies 14.4 meV per Fe below parallel spins. The list leaves out further states, from +219 up."]}}